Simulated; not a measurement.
{"formula": "C12H8N2O4Zn", "space_group": "Fdd2", "property": "refractive index and optical absorption", "method": {"name": "r²SCAN+rVV10 by independent particles, moved to HSE06's gap, without excitons, local fields, phonons or spin–orbit coupling", "program": "dft", "known_error": "In our tests on 54 crystals with direct gaps over 1.2 eV, it missed the refractive index measured below the gap by 3% on average, while Abbe numbers were about a quarter too high, and absorption near the edge was often only half the measured."}, "notes": ["Local fields would lower the index and the absorption most for light polarised perpendicular to its layers. In our tests on four layered semiconductors, that index less the one within the layers was 0.2 to 0.6 too high, so a large birefringence may be half the real one, and a small one many times too small or of the wrong sign.", "The remaining notes are on the crystal's structure and ground state.", "The gap in r²SCAN+rVV10 is typically 20 to 30% too narrow, by our tests."], "values": {"refractive_index_at_long_wavelengths": 1.73, "electronic_permittivity": 2.99, "refractive_index_at_589_nm": 1.76, "refractive_index_at_589_nm_by_polarisation": {"along a": 1.79, "along b": 1.85, "along c": 1.65}, "birefringence_at_long_wavelengths": 0.185, "birefringence_at_589_nm": 0.2, "abbe_number": 30, "onset_of_direct_absorption_at_1_per_μm_eV": 4.81, "onset_above_band_gap_eV": 0.08, "onset_of_direct_absorption_at_10_per_μm_eV": 5.58, "direct_absorption_at_589_nm_per_μm": 0, "efficiency_of_an_ideal_solar_cell_0.5_μm_thick_by_direct_absorption_percent": 0.0}, "structure": {"cell": {"a": 12.636, "b": 19.522, "c": 8.938}, "sites": [["N", "16b", 0.0919, 0.0616, 0], ["H", "16b", -0.0005, 0.1475, 0.0349], ["H", "16b", 0.0269, 0.0759, 0.5079], ["H", "16b", 0.0545, 0.2319, 0.209], ["H", "16b", 0.1166, 0.2245, 0.8846], ["Zn", "8a", 0, 0, 0.1356], ["C", "16b", 0.0025, 0.3244, 0.1005], ["C", "16b", 0.0248, 0.3935, 0.0784], ["C", "16b", 0.071, 0.1286, 0.9816], ["C", "16b", 0.0708, 0.2856, 0.1877], ["C", "16b", 0.0938, 0.2088, 0.5366], ["C", "16b", 0.1135, 0.4209, 0.1479], ["O", "16b", 0.1058, 0.4263, 0.6858], ["O", "16b", 0.1211, 0.2667, 0.5819]], "relaxed_in": "r²SCAN+rVV10", "starting_structure": "a measured one from the Crystallography Open Database"}, "ground_state": {"method": "r²SCAN+rVV10", "program": "dft", "energy_above_hull_meV_per_atom": 208, "magnetic_order": "none"}, "notes_on_the_results": {"notes": ["Every transition is moved up by 1.37 eV, which makes the least direct gap 4.74 eV, as in HSE06. That is also its band gap, to within 0.02 eV.", "The transition across r²SCAN+rVV10's least direct gap, at Γ, is forbidden or nearly so: its Kane energy 2|p|²/m is under 0.01 eV. The first transition at that point whose mean Kane energy is 1 eV or more lies 1.01 eV higher.", "Some polarisation reaches 1 per μm at 4.77 eV, and at 4.98 eV all of them do, a spread of 0.21 eV. By axis, it is first reached at 4.77 eV along a, 4.82 eV along b and 4.98 eV along c. In between, the strongest absorption falls back to 1.7 per μm, at 4.83 eV.", "Up to 12 eV, the mean ε₂, smoothed by 0.1 eV, has 5 peaks, of which the lowest in energy and the most prominent are 0.29 at 5.1 eV, 4.9 at 6.3 eV, 4.3 at 6.9 eV and 2.1 at 8.7 eV.", "The onsets share the error of HSE06's gap. In our tests on crystals other than halides to which it gave 4 to 6 eV, HSE06 missed 14 measured band gaps by 0.4 eV on average, nearly always too narrow, and 28 edges of absorption by as much, either way.", "The remaining notes are on the crystal's structure and ground state.", "Its volume ends 6% smaller than in the measured structure from which it began. The calculation leaves out thermal and zero-point expansion."]}, "run_times": {"this_property": ["HSE06 single point with band energies (54 atoms, 15 k-points, bands at 4 k-points): 61 s on 16 vCPUs (AMD EPYC).", "r²SCAN+rVV10 single point with independent-particle optics, 2 runs (54 atoms, 45 k-points): 37 s (1 k-point for the optics, 76 empty bands) and 7.2 min (132 empty bands, k·p interpolation between the k-points) on 16 vCPUs (AMD EPYC).", "Together these used 2.4 vCPU-hours."]}}